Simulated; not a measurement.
{"formula": "Li2VI4", "space_group": "Cmmm", "property": "magnetocrystalline anisotropy and orbital moments", "method": {"name": "r²SCAN with spin–orbit coupling, in the projected form, by second variation", "program": "dft", "known_error": "On insulators with first-row d³ or high-spin d⁵ ions in our tests, it missed the measured anisotropy by up to 0.35 meV per magnetic atom. On eight of those in the DFT code, second variation missed by up to 0.13 meV, which was half of that crystal's measured value, and gave the wrong sign for one with a tiny anisotropy. r²SCAN has no unique form for spins that can tilt. On 60 random magnets with small cells, in the DFT code but with older PAW data and coarser k-meshes, the spin–orbit part in its multicollinear form, which we trust less, differed from the projected form's by a median of 21%, and had the other sign for 6. In the projected form, second variation came within 10% of self-consistent runs for 56 of the 58 of those that had both."}, "notes": ["Spin–orbit coupling is added to the collinear state by second variation. In r²SCAN the spin moments within atomic spheres are V ±2.69 μB. This calculation leaves out the U, so its moments and gap differ from the ground state's. Without spin–orbit coupling, and on a rough k-mesh, the gap is about 2.3 eV.", "The anisotropy is for 0 K, and includes the dipolar energy. We haven't tested the orbital moments against measurements.", "An element's sites are numbered as they come in the structure.", "The remaining notes are on the crystal's structure and ground state.", "In our tests on five chlorides and bromides, the gap in r²SCAN with a U was up to 1.5 eV too narrow.", "r²SCAN+U+rVV10 can choose the wrong magnetic order, or give one to a crystal that really has none."], "caution": "Some of these results are doubtful; see the notes after them.", "values": {"anisotropy_constant_MJ_per_m3": 0.038, "anisotropy_energy_meV_per_magnetic_atom": 0.049, "easy_axis": "a", "hard_axis": "b", "direction_is_clear_of_the_known_error": false, "orbital_moments_μB": {"spins along a": {"V": 0.022, "I1": 0.004}, "spins along c": {"V": 0.019, "I1": 0.002}}}, "structure": {"cell": {"a": 8.385, "b": 11.809, "c": 4.151}, "sites": [["Li", "4e", 0.25, 0.25, 0], ["V", "2c", 0.5, 0, 0.5], ["I", "4g", 0.2617, 0, 0], ["I", "4j", 0, 0.2563, 0.5]], "relaxed_in": "r²SCAN+U+rVV10 (U = 1 eV on V)", "starting_structure": "a calculated one, made by putting other elements into a structure from the Materials Project or the Crystallography Open Database and relaxing it with the learned potential PET-OMat"}, "ground_state": {"method": "r²SCAN+U+rVV10", "program": "dft", "energy_above_hull_meV_per_atom": 3, "magnetic_order": "antiferromagnetic"}, "notes_on_the_results": {"notes": ["In the calculated order, spins are parallel out to 4.15 Å, and opposed in all of the V–V pairs at 7.24 Å and in none at 8.30 Å. The real crystal's pattern can be another.", "The easiest direction comes out as a. Spins along c cost 0.049 meV per magnetic atom more, and along b, the hardest, 0.264. The barrier between the first two is K = 0.0382 MJ/m³, to within about 0.0001 from the k-points and their smearing. K is less than semilocal functionals usually miss by in an insulator, so which direction is easier isn't settled.", "In meV per magnetic atom, the energy along c less that along a is made of +0.069 from spin–orbit coupling in second variation and −0.020 from the dipolar fields between the atoms (without a sample's shape). Half the change in each element's spin–orbit energy is Li +0.000, V +0.004, I +0.062. That splits what two elements cause together equally between them, and would add up to the first part if second order were exact.", "Orbital moments are means over a site's atoms, projected on orthogonalised (Löwdin) atomic orbitals, in second variation, and positive where parallel to the atom's spin.", "The dipolar part is summed over the spin density of the run without spin–orbit coupling. It leaves out each atom's field on itself, taking an atom to be all the points that lie nearest to it.", "In its projected form, r²SCAN sees the spin density only along the direction that is being tested, so a tilt of the spins away from that direction has no exchange field.", "The finest k-mesh has 240 points, with a smearing of 0.05 eV. The directions are compared by their free energies at that smearing. The PAW data and the cutoff, of 429 eV, are the defaults of the DFT code."]}, "run_times": {"this_property": ["r²SCAN single point (14 atoms, 30 k-points, spin-polarised): 19 s on 4 vCPUs (Intel Xeon).", "NumPy and SciPy, dipolar sum over the spin density: 11 s on 4 vCPUs (Intel Xeon).", "r²SCAN single point with force-theorem magnetic anisotropy, continued from the converged state, 2 runs (14 atoms, 30 k-points, spin-polarised): 84 s and 3.6 min (240-point k-mesh for the non-self-consistent bands) on 4 vCPUs (Intel Xeon).", "Together these used 22 vCPU-minutes."]}}